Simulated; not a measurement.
{"formula": "Mg2GeO4", "space_group": "Fd-3m", "property": "point defect", "of": {"defect": "Mg vacancy"}, "method": {"name": "HSE06 supercell at one k-point, with the atoms held where r²SCAN left them after a search in PBEsol, and corrected for its size", "program": "VASP 6.6.1, with our DFT code for the band gap and the permittivities, and pydefect 0.10.1 for the correction", "known_error": "This sort of defect wasn't checked systematically, but donors' levels deeper than 0.1 eV were 0.3 eV from measured ones on average, and anion vacancies' 0.5 eV; it binds localised holes less deeply than our study in r²SCAN, by up to 2 eV in the widest gaps."}, "notes": ["The remaining notes are on the crystal's structure and ground state.", "The measured crystal that matches it was made under high pressure, and may be only metastable at normal pressure.", "The gap in r²SCAN is typically 20 to 30% too narrow, by our tests."], "caution": "Some of these results are doubtful; see the notes after them.", "values": {"stable_charges": null, "transition_levels": null}, "structure": {"origin_choice": 2, "cell": {"a": 8.248}, "sites": [["Mg", "16c", 0, 0, 0], ["Ge", "8b", 0.375, 0.375, 0.375], ["O", "32e", 0.2502, 0.2502, 0.2502]], "relaxed_in": "r²SCAN", "starting_structure": "a measured one from the Crystallography Open Database"}, "ground_state": {"method": "r²SCAN", "program": "our DFT code", "energy_above_hull_meV_per_atom": 0, "magnetic_order": "none"}, "notes_on_the_results": {"notes": ["Charges from +4 to −2 were calculated, in a supercell of 84 atoms whose images lie 10.1 Å apart. There, at one mean-value k-point, away from Γ, VASP relaxed 47 defect structures with PBEsol, and then, with r²SCAN, the best at each charge that the defect held. A relaxation stops, often at its first step in the second functional, once it is predicted to gain under 4 meV more in the first or 8 meV in the second, and that gain is counted. One that runs out of steps may have up to 50 meV left. The size correction (after Kumagai and Oba) uses a static permittivity of 8.0.", "VASP then ran HSE06 on three of the defect's structures and on the perfect cell, with the atoms held. Those are the states that were stable in r²SCAN or might become so, and the hybrid hasn't tested any other charge. The valence-band top is the perfect cell's highest level, moved by r²SCAN's step from its k-point to the true top, and the gap of 5.2 eV is HSE06's by our DFT code.", "Its levels in HSE06 aren't settled, since not every run finished soundly.", "Counting from the valence-band top, the study from r²SCAN's energies, in the same gap, has (0/−1) not settled; (−1/−2) at 2.49 eV. That study's energy at a charge of −1 isn't plain r²SCAN's, whose self-interaction tends to spread a carrier. The trapped hole's energy is taken from its orbital, as calculated in the same structure without that carrier.", "These further numbers aren't settled. By HSE06's own states, at −1 and −2, (−1/−2) lies 1.72 eV above the valence-band top."]}, "run_times": {"this_property": ["Our DFT code, r²SCAN single point (14 atoms, 4×4×4 k-mesh): 5 s on 4 vCPUs (Intel Xeon 6975P-C).", "Our DFT code, HSE06 single point (14 atoms, 4×4×4 k-mesh): 12 s on 16 vCPUs (AMD EPYC).", "Our DFT code, r²SCAN single point with band energies (14 atoms, 5×5×5 k-mesh, bands at 4 k-points): 5 s on 4 vCPUs (AMD EPYC).", "Our DFT code, r²SCAN DFPT Γ-point phonons, permittivity and Born charges with their ground state (14 atoms, 4×4×4 k-mesh, further k-points of its own for the field's response): 25 s on 4 vCPUs (AMD EPYC 9R45).", "pydefect, finite-size charge corrections, 59 runs: 2 to 3 s each on 4 vCPUs, summing to 2.2 min.", "Its runs, timed or not, include those on the perfect crystal, and the semilocal search for the defect's structures."]}}